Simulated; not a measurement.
{"formula": "Cs5UO6", "space_group": "C2/m", "property": "band gap", "method": {"name": "HSE06, without phonons or spin–orbit coupling", "program": "dft", "known_error": "We have no test on such magnets, and in our tests on 44 magnetic insulators of 3d metals HSE06 missed the measured gap by 0.7 eV on average."}, "notes": ["The least direct gap is taken within one spin.", "Spin–orbit coupling, which is left out, may narrow this gap, as it does those of UO₃'s forms by 0.4 to 1.0 eV (Wei et al., 2025).", "Without it, HSE06's gaps for four of those are 0.3 to 1.3 eV wider than the measured ones.", "HSE06's band edges were sought on its k-mesh, at points where the ground state's bands lie at or near their edges, and where its own levels pointed to a narrower gap. So a place that symmetry doesn't fix is usually taken from those bands, and is only rough.", "HSE06 with spin–orbit coupling isn't set up here for magnets.", "Coordinates of k are in the reciprocal axes of the conventional cell.", "The remaining notes are on the crystal's structure and ground state.", "Without a U, r²SCAN can turn an insulating oxide or halide with moments into a metal.", "r²SCAN can give a metal moments that are too large, or that the real one lacks, and can choose the wrong order."], "caution": "The crystal's structure or ground state is in some doubt; see the notes after the results.", "structure": {"cell": {"a": 7.117, "b": 12.263, "c": 6.999, "beta": 109.46}, "sites": [["Cs", "2a", 0, 0, 0], ["Cs", "4g", 0, 0.3337, 0], ["Cs", "4h", 0, 0.1663, 0.5], ["U", "2d", 0, 0.5, 0.5], ["O", "4i", 0.3311, 0, 0.6926], ["O", "8j", 0.1793, 0.384, 0.6869]], "relaxed_in": "r²SCAN", "starting_structure": "a calculated one from the Alexandria database"}, "values": {"band_gap_eV": 0.8, "gap_type": "indirect", "valence_top_at": "near k = (0.46, 0, −0.59)", "conduction_bottom_at": "near k = (0.66, 0, −0.12)", "least_direct_gap_eV": 0.86, "least_direct_gap_at": "near k = (0.2, 1, 0.02)", "band_gap_with_spin_orbit_eV": null, "sizes_of_the_largest_moments_within_atomic_spheres_μB": {"O": 0.15}}, "ground_state": {"method": "r²SCAN", "program": "dft", "energy_above_hull_meV_per_atom": 52, "band_gap_eV": 0.0, "band_gap_with_spin_orbit_eV": 0.0, "magnetic_order": "ferromagnetic", "kind_of_order_is_decided_in_this_method": false}, "notes_on_the_results": {"notes": ["Both edges belong to the minority spin.", "The structure was relaxed as a metal's, since r²SCAN leaves it no gap.", "The remaining notes are on the crystal's structure and ground state.", "The magnetic order is undecided, since a rougher run with opposed spins, which are slight within the atomic spheres, ended near or below parallel spins and wasn't followed up.", "The ground state's Fermi level lies about 0.3 eV below a gap of about 2.2 eV, with 1 hole between them for every 12 atoms.", "Spin–orbit coupling takes the ground state's density of states at the Fermi level from 0.19 to 0.32 per eV per atom."]}, "run_times": {"this_property": ["HSE06 single point with band energies, 2 runs (12 atoms, 4×4×4 k-mesh, spin-polarised): 9.5 min (bands at 6 k-points) and 15 min (bands at 16 k-points) on 16 vCPUs (Intel Xeon).", "PBEsol+U single point (12 atoms, 12 k-points, spin-polarised): 14 s on 4 vCPUs (Intel Xeon).", "HSE06 single point (12 atoms, 4×4×4 k-mesh, spin-polarised): 5.0 min on 16 vCPUs (Intel Xeon).", "Together these used 7.9 vCPU-hours."]}}